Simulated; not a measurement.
{"formula": "Co2Rh3Pt2", "space_group": "Cmmm", "property": "Bader charges", "method": {"name": "r²SCAN, with Bader's analysis of the density", "program": "our DFT code", "known_error": "In our tests on over 100 crystals, our DFT code's and VASP's mean charges of an element differed by 0.01 e in the median, and by about 0.3 e at most, in perchlorates, where our DFT code's match a calculation with all the electrons."}, "notes": ["Sites are numbered by element in the order of the structure's list, and are given only where an element's atoms differ by 0.05 e or more.", "A Bader charge is not an oxidation state: in a salt it's usually smaller, and in an alloy it also counts how the atoms share the space.", "Our own script averages the atoms' charges, and gives any maximum of the density on a bond between two like atoms of a non-metal or metalloid to those atoms.", "Electrons between the atoms, as in an electride, count as an atom's unless the density has a maximum there.", "The values leave out spin–orbit coupling.", "The remaining notes are on the crystal's structure and ground state.", "r²SCAN puts the magnetic metals Cr, Fe and Co too low in energy beside many of their compounds, so one that has been made can seem unstable, most of all where that element is among its competing phases.", "r²SCAN can give a metal moments that are too large, or that the real one lacks, and can choose the wrong order."], "values": {"mean_charges_e": {"Co": 0.52, "Rh": -0.13, "Pt": -0.32}, "charges_of_unlike_sites_e": {"Rh1": -0.01, "Rh2": -0.19}, "mean_basin_volumes_Å3": {"Co": 10.0, "Rh": 14.3, "Pt": 16.9}}, "structure": {"cell": {"a": 2.691, "b": 26.559, "c": 2.698}, "sites": [["Co", "4i", 0, 0.138, 0], ["Rh", "2a", 0, 0, 0], ["Rh", "4j", 0, 0.4281, 0.5], ["Pt", "4j", 0, 0.2949, 0.5]], "relaxed_in": "r²SCAN", "starting_structure": "a calculated one from the Alexandria database"}, "ground_state": {"method": "r²SCAN", "program": "our DFT code", "energy_above_hull_meV_per_atom": 73, "magnetic_order": "antiferromagnetic"}, "run_times": {"this_property": ["Our DFT code, r²SCAN single point with Bader charges (14 atoms, 450 k-points, spin-polarised): 14 min on 16 vCPUs (Intel Xeon)."]}}